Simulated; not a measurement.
{"series": "Capture at the (0/-1) level of defects on a site of Se in bulk 2H-WSe₂", "what_changes": "the atom that is put in", "about": "These values are gathered from the members' own records, and the series may have further members that aren't given here. A pair of members is compared in the methods that have both. The methods disagree on it if two put it in opposite orders, each by more than any stated margin, and it's otherwise too close to tell if one is within that margin. Signs are counted likewise. A percentage is null where the mean size is within the margin. Agreement between methods doesn't show that they're right.", "quantities": [{"quantity": "the level above the valence band, in eV", "methods_and_checks": ["DFT, in supercells of 120 to 224 sites, with the screened hybrid HSE06, r²SCAN with 1/ε∞ of exact exchange (DD-r²SCAN), the middle-range hybrid HISS and plain r²SCAN. Each has its own band edges and its own curves, along the line between the two charges' minima. A small v is a vacancy. HSE06's levels passed their lab check, missing 55 measured ones, mostly in Si, Ge and GaN, by 0.13 eV on average (10% of the gap), while HISS's and r²SCAN's failed it. HSE06's differences within a host missed by 0.14 eV, nearly their own mean size, its only three in oxides were about 0.4 eV too shallow, and no gate oxide or silicon nitride was checked."], "members": [{"member": "v_Se", "HSE06": 1.13, "DD-r²SCAN": 1.13, "HISS": 1.07, "r²SCAN": 0.97}, {"member": "N_Se", "HSE06": 0.33, "DD-r²SCAN": 0.37, "HISS": 0.31, "r²SCAN": 0.23}, {"member": "P_Se", "HSE06": 0.13, "DD-r²SCAN": 0.19, "HISS": 0.1, "r²SCAN": 0.07}], "agreement": {"margin": 0.03, "all methods": {"on_each_member's_sign": {"agree": 3, "disagree": 0}, "on_each_pair's_order": {"agree": 3, "disagree": 0}}, "DD-r²SCAN against HSE06": {"on_each_member's_sign": {"agree": 3, "disagree": 0}, "on_each_pair's_order": {"agree": 3, "disagree": 0}, "mean_difference": 0.0333, "mean_absolute_difference_as_percent_of_the_mean_size": 6.3, "mean_absolute_difference_in_changes_between_members_as_percent_of_their_mean_size": 6.0}, "HISS against HSE06": {"on_each_member's_sign": {"agree": 3, "disagree": 0}, "on_each_pair's_order": {"agree": 3, "disagree": 0}, "mean_difference": -0.0367, "mean_absolute_difference_as_percent_of_the_mean_size": 6.9, "mean_absolute_difference_in_changes_between_members_as_percent_of_their_mean_size": 4.0}, "r²SCAN against HSE06": {"on_each_member's_sign": {"agree": 3, "disagree": 0}, "on_each_pair's_order": {"agree": 3, "disagree": 0}, "mean_difference": -0.107, "mean_absolute_difference_as_percent_of_the_mean_size": 20.1, "mean_absolute_difference_in_changes_between_members_as_percent_of_their_mean_size": 10.0}}}, {"quantity": "the mean of the two charges' relaxation energies, in eV", "methods_and_checks": ["DFT, in supercells of 120 to 224 sites, with the screened hybrid HSE06, r²SCAN with 1/ε∞ of exact exchange (DD-r²SCAN), the middle-range hybrid HISS and plain r²SCAN. Each has its own band edges and its own curves, along the line between the two charges' minima. A small v is a vacancy. These missed their lab check: 20 in HSE06, mostly in GaN, were too large by 0.17 eV on average (53% of their mean), as an offset and not a factor, though changes within a host were good to 28%."], "members": [{"member": "v_Se", "HSE06": 0.12, "DD-r²SCAN": 0.11, "HISS": 0.12, "r²SCAN": 0.11}, {"member": "N_Se", "HSE06": 0.03, "DD-r²SCAN": 0.02, "HISS": 0.03, "r²SCAN": 0.02}, {"member": "P_Se", "note": "HISS's rests on an extended curve.", "HSE06": 0.03, "DD-r²SCAN": 0.02, "HISS": 0.03, "r²SCAN": 0.02}], "agreement": {"margin": 0.03, "all methods": {"on_each_member's_sign": {"agree": 1, "disagree": 0, "too_close_to_tell": 2}, "on_each_pair's_order": {"agree": 2, "disagree": 0, "too_close_to_tell": 1}}, "DD-r²SCAN against HSE06": {"on_each_member's_sign": {"agree": 1, "disagree": 0, "too_close_to_tell": 2}, "on_each_pair's_order": {"agree": 2, "disagree": 0, "too_close_to_tell": 1}, "mean_difference": -0.01, "mean_absolute_difference_as_percent_of_the_mean_size": 16.7, "mean_absolute_difference_in_changes_between_members_as_percent_of_their_mean_size": 0.0}, "HISS against HSE06": {"on_each_member's_sign": {"agree": 1, "disagree": 0, "too_close_to_tell": 2}, "on_each_pair's_order": {"agree": 2, "disagree": 0, "too_close_to_tell": 1}, "mean_difference": 0.0, "mean_absolute_difference_as_percent_of_the_mean_size": 0.0, "mean_absolute_difference_in_changes_between_members_as_percent_of_their_mean_size": 0.0}, "r²SCAN against HSE06": {"on_each_member's_sign": {"agree": 1, "disagree": 0, "too_close_to_tell": 2}, "on_each_pair's_order": {"agree": 2, "disagree": 0, "too_close_to_tell": 1}, "mean_difference": -0.01, "mean_absolute_difference_as_percent_of_the_mean_size": 16.7, "mean_absolute_difference_in_changes_between_members_as_percent_of_their_mean_size": 0.0}}}, {"quantity": "the classical barrier to capturing a hole, in eV, where the level is in the gap and the curves give one under 2.5", "methods_and_checks": ["DFT, in supercells of 120 to 224 sites, with the screened hybrid HSE06, r²SCAN with 1/ε∞ of exact exchange (DD-r²SCAN), the middle-range hybrid HISS and plain r²SCAN. Each has its own band edges and its own curves, along the line between the two charges' minima. A small v is a vacancy. These missed their lab check: half of 16 in HSE06 were 0.12 to 2.3 eV where the measured activation energy is under 0.09, so a high one doesn't show that the real capture is slow."], "members": [{"member": "v_Se", "note": "HSE06's is over 2.5."}, {"member": "N_Se", "note": "HSE06's, DD-r²SCAN's, HISS's and r²SCAN's rest on an extended curve."}, {"member": "P_Se", "note": "HSE06's, DD-r²SCAN's, HISS's and r²SCAN's rest on an extended curve.", "HISS": 0.07, "r²SCAN": 0.06}]}]}